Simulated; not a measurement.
{"formula": "Zn2V2O7", "space_group": "C2/c", "property": "a calculation that gave no result", "of": {"calculation": "a search for hops corrected by DFT", "settings": {"ion": "Zn", "by": "interstitial", "directions": 1}}, "method": {"name": "a search for hops corrected by DFT, for the crystal as relaxed in r²SCAN", "program": "UPET 0.3.1, and the DFT code"}, "notes": ["The remaining notes are on the crystal's structure and ground state.", "In our tests on thirteen oxides of pentavalent V, the gap in r²SCAN was from 13% narrower than the measured one to 30% wider, and more often wider."], "structure": {"cell": {"a": 7.47, "b": 8.262, "c": 10.1, "beta": 111.62}, "sites": [["Zn", "8f", 0.1773, 0.0744, 0.4791], ["V", "8f", 0.2436, 0.255, 0.7936], ["O", "4e", 0, 0.6879, 0.25], ["O", "8f", 0.1108, 0.096, 0.105], ["O", "8f", 0.2156, 0.2703, 0.3618], ["O", "8f", 0.2169, 0.4163, 0.1143]], "relaxed_in": "r²SCAN", "starting_structure": "a calculated one from the Materials Project"}, "ground_state": {"method": "r²SCAN", "program": "dft", "energy_above_hull_meV_per_atom": 0, "magnetic_order": "none"}, "notes_on_the_results": {"notes": ["No barrier is given for interstitial Zn, since one candidate hop's saddle wasn't reached or wasn't sought, and the learned potential's rough energy halfway along it leaves open that this hop gives a lower path. The search ran in the learned potential PET-MAD, in a supercell of 88 atoms that repeats every 10.1 Å, with the crystal's lattice held. The interstitial is made by adding Zn²⁺, against a uniform background charge. As the potential relaxes it in this supercell, without DFT, the interstitial can rest in several forms. Form A is at (0.47, 0.01, 0.61), with 4 O at 1.91 to 2.02 Å and 1 Zn at 2.58 Å. Form B, which is 0.21 eV higher, is at (0.51, 0.06, 0.72), with 4 O at 1.91 to 2.09 Å and 3 V at 2.61 to 3.02 Å. Form C, which is 0.24 eV higher, is at (0.52, 0.08, 0.07), with 4 O at 1.87 to 2.18 Å and 3 V at 2.70 to 3.14 Å. Form D, which is 0.26 eV higher, is a pair of Zn atoms 3.04 Å apart that share one Zn site. Form E is 0.77 eV higher. In r²SCAN, form A is the lowest, and form D is 0.24 eV higher, form C is 0.25 eV higher, form B is 0.26 eV higher and form E is 0.75 eV higher. Energies are counted from the interstitial's lowest form, and the potential's values, in the same supercell, are in brackets. Those, and the lengths of the hops, come from structures that the potential relaxed and DFT didn't. The interstitial's hops calculated in r²SCAN are one from form A to form C, of 0.97 Å, with its saddle at 0.25 eV (0.25); one from form A to form B, of 1.77 Å, at 0.26 eV (0.23); one from form A to form C, of 1.90 Å, at 0.53 eV (0.55). For the lowest interstitial and the saddle at 0.53 eV, DFT's energy is that of a structure which the potential relaxed and DFT didn't. The potential's own energies, on structures that it relaxed and DFT didn't, give 0.55 eV in this supercell. Taken as they stand, DFT's give a path along c at 0.53 eV. That figure fails a check, so it may be far off, and doesn't count as a value. As the potential relaxes it, form B has equivalent places 0.7 Å apart, which the search counts as one. No saddle was sought for the step between them, so if the path needs that step, the barrier may be higher. In the supercell the potential has 0.55 eV for the saddle that limits its own easiest path, and on the same structures, with no atom moved, a second potential, PET-OMat, has 0.62 eV."]}, "run_times": {"this_calculation": ["The learned potential PET-MAD, relaxations and nudged elastic bands for an interstitial's hops (89 atoms, at least 30 paths, minima and saddles relaxed again with 265 atoms): 1.8 h on 16 vCPUs (Intel Xeon).", "The learned potential PET-MAD, finite-difference Hessian to precondition DFT's steps, 8 runs (89 atoms): 89 s to 1.9 min each on 4 vCPUs, summing to 13 min.", "r²SCAN single point, 14 runs (89 atoms, 1 k-point, charged cell): 21 to 37 s each on 4 vCPUs (AMD EPYC), summing to 6.8 min.", "Together these used 30 vCPU-hours."]}}